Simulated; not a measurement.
{"formula": "CH6N2O3", "space_group": "Pbcn", "property": "refractive index and optical absorption", "method": {"name": "r²SCAN+rVV10 by independent particles, moved to HSE06's gap, without excitons, local fields, phonons or spin–orbit coupling", "program": "dft", "known_error": "In our tests on three crystals of molecules or rare-gas atoms the refractive index was 6 to 9% too high, partly because their relaxed cells are denser than the measured ones."}, "notes": ["The onsets rest on HSE06's gap, which is too narrow in such crystals, and leave out excitons, which lower a real edge and so take back much of that error, or reverse it. In our two tests, that gap lay 0.3 and 0.4 eV above the measured edge of absorption.", "Coordinates of k are in the reciprocal axes of the conventional cell.", "The remaining notes are on the crystal's structure and ground state.", "In a crystal of molecules, the gap in r²SCAN+rVV10 was typically 35 to 45% narrower than by G₀W₀ in our tests."], "values": {"refractive_index_at_long_wavelengths": 1.55, "electronic_permittivity": 2.39, "refractive_index_at_589_nm": 1.56, "refractive_index_at_589_nm_by_polarisation": {"along a": 1.56, "along b": 1.59, "along c": 1.53}, "birefringence_at_long_wavelengths": 0.06, "birefringence_at_589_nm": 0.061, "abbe_number": 66, "onset_of_direct_absorption_at_1_per_μm_eV": 7.02, "onset_above_band_gap_eV": 0.32, "onset_of_direct_absorption_at_10_per_μm_eV": 7.94, "direct_absorption_at_589_nm_per_μm": 0, "efficiency_of_an_ideal_solar_cell_0.5_μm_thick_by_direct_absorption_percent": 0.0}, "structure": {"cell": {"a": 4.781, "b": 12.738, "c": 6.418}, "sites": [["C", "4c", 0, 0.1237, 0.25], ["H", "8d", 0.1944, 0.2569, 0.1431], ["H", "8d", 0.1689, 0.3626, 0.553], ["H", "8d", 0.2388, 0.4559, 0.1896], ["O", "4c", 0, 0.0241, 0.25], ["O", "8d", 0.0835, 0.405, 0.1559], ["N", "8d", 0.1857, 0.1774, 0.136]], "relaxed_in": "r²SCAN+rVV10", "starting_structure": "a measured one from the Crystallography Open Database"}, "ground_state": {"method": "r²SCAN+rVV10", "program": "dft", "energy_above_hull_meV_per_atom": 275, "magnetic_order": "none"}, "notes_on_the_results": {"notes": ["Every transition is moved up by 1.60 eV, which makes the least direct gap 6.96 eV, as in HSE06. The band gap in HSE06 is 6.71 eV, and without phonons nothing is absorbed between the two.", "The transition across r²SCAN+rVV10's least direct gap, at a point near k = (0.11, 0, 0.33), is weak: its Kane energy 2|p|²/m is 0.01 eV, as a mean over polarisations (0.03 along a, 0.00 along b and 0.00 along c). The first transition at that point whose mean Kane energy is 1 eV or more lies 1.71 eV higher.", "Some polarisation reaches 1 per μm at 7.01 eV, and at 7.10 eV all of them do, a spread of 0.09 eV. By axis, it is first reached at 7.01 eV along a, 7.10 eV along b and 7.03 eV along c.", "Up to 14 eV, the mean ε₂, smoothed by 0.1 eV, has peaks of 2.4 at 8.1 eV, 3.0 at 8.9 eV and 2.5 at 11.8 eV.", "The remaining notes are on the crystal's structure and ground state.", "Its volume ends 6% smaller than in the measured structure from which it began. The calculation leaves out thermal and zero-point expansion."]}, "run_times": {"this_property": ["HSE06 single point with band energies (48 atoms, 18 k-points, bands at 8 k-points): 32 s on 16 vCPUs (Intel Xeon).", "r²SCAN+rVV10 single point with independent-particle optics (48 atoms, 48 k-points, 24-point k-mesh for the optics, 180 bands, k·p interpolation between the k-points): 33 s on 16 vCPUs (Intel Xeon).", "r²SCAN+rVV10 single point with independent-particle optics (48 atoms, 48 k-points, 1 k-point for the optics, 73 empty bands): 21 s on 16 vCPUs (Intel Xeon).", "Together these used 23 vCPU-minutes."]}}